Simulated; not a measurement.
{"formula": "BaZn2As2", "space_group": "Pnma", "property": "relaxed structure and ground state", "method": {"name": "BLYP", "program": "dft", "in_general": "The crystal is relaxed with density functional theory in a plane-wave PAW code, using BLYP, a GGA functional, with spin. DFT starts from a learned potential's guess (PET-MAD or PET-OMat) where that lies near the starting structure, and from the starting structure too where the guess goes far. A few collinear magnetic orders are tried wherever a moment survives, and the relaxation keeps the starting symmetry unless such an order lowers it. All this is at 0 K, for perfectly ordered crystals, without zero-point energy, spin–orbit coupling, a Hubbard U or long-range dispersion forces."}, "structure": {"cell": {"a": 10.461, "b": 4.372, "c": 11.178}, "sites": [["Ba", "4c", 0.2511, 0.25, 0.3281], ["Zn", "4c", 0.0493, 0.25, 0.6184], ["Zn", "4c", 0.1019, 0.25, 0.0549], ["As", "4c", 0.3502, 0.25, 0.0396], ["As", "4c", 0.482, 0.25, 0.6581]], "relaxed_in": "BLYP", "starting_structure": "a measured one from the Crystallography Open Database", "before_relaxation": {"space_group": "Pnma", "cell": {"a": 10.01, "b": 4.246, "c": 10.91}, "sites": [["Ba", "4c", 0.2465, 0.25, 0.3248], ["Zn", "4c", 0.0498, 0.25, 0.6154], ["Zn", "4c", 0.0964, 0.25, 0.05], ["As", "4c", 0.348, 0.25, 0.0386], ["As", "4c", 0.4792, 0.25, 0.6618]]}}, "values": {"volume_Å3_per_atom": 25.56, "density_g_per_cm3": 5.43, "formation_energy_eV_per_atom": -0.697, "band_gap_eV": 0.13, "least_direct_gap_eV": 0.13, "magnetic_order": "none"}, "measured": ["Measured at an unlisted temperature: a = 10.010 Å, b = 4.246 Å and c = 10.910 Å (Zeitschrift für Naturforschung B 33, 151, 1978; COD 7221354). The relaxed volume is 10.2% larger. In the measured cell, the relaxed fractional coordinates put every atom within 0.08 Å of its measured place."], "notes_on_the_results": {"notes": ["Relaxed BaZn₂As₂: space group Pnma, 20 atoms in the primitive cell, 25.56 Å³ per atom, 5.43 g/cm³", "Neighbours: Ba has 7 As (3 at 3.39, 2 at 3.55 and 2 at 3.79 Å) and 3 Zn (1 at 3.43 and 2 at 3.68 Å) [2 more As at 4.41 to 4.45 Å]. Zn1 has 4 As (2 at 2.58, 1 at 2.60 and 1 at 2.73 Å) [ZnAs₄, with angles of 95, 115 and 116°]. Zn2 has 4 As (1 at 2.60, 2 at 2.62 and 1 at 2.69 Å) [ZnAs₄ tetrahedron, angles 103 to 114°]. As1 has 4 Zn (2 at 2.58, 1 at 2.60 and 1 at 2.73 Å) and 3 Ba at 3.39 Å. As2 has 4 Zn (1 at 2.60, 2 at 2.62 and 1 at 2.69 Å) and 4 Ba (2 at 3.55 and 2 at 3.79 Å). The shortest Zn–Zn distance is 3.29 Å.", "Formation energy: −0.697 eV per atom, from bcc Ba (space group Im-3m), hcp Zn (space group P6_3/mmc) and grey As (space group R-3m).", "Magnetism: no moments survive from a start with parallel spins.", "Band gap (BLYP): 0.13 eV, direct, at Γ."]}, "run_times": {"this_calculation": ["BLYP single point, 5 runs (20 atoms): from 14 s (24 k-points, light settings) to 33 s (96 k-points) on 4 vCPUs (AMD EPYC), summing to 2.0 min.", "BLYP relaxation (20 atoms, 40 k-points, 6 steps): 11 s on 16 vCPUs (AMD EPYC).", "BLYP single point with band energies (20 atoms, 40 k-points, bands at 76 k-points): 19 s on 16 vCPUs (Intel Xeon).", "BLYP single point with band energies, 4 runs (20 atoms, 40 k-points): from 17 s (bands at 5 k-points) to 21 s (bands at 11 k-points) on 4 vCPUs (AMD EPYC), summing to 74 s.", "Together these used 21 vCPU-minutes."]}}